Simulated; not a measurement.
{"formula": "La5Pb3", "space_group": "P6_3/mcm", "property": "surface energy and work function", "of": {"face": "(0 0 0 1)", "terminations": ["2 La, with La3Pb3 at 1.74 Å beneath it as cut", "La3Pb3, with 2 La at 1.74 Å beneath it as cut"]}, "method": {"name": "r²SCAN on a slab", "program": "dft", "known_error": "In our r²SCAN tests on four faces of Fe and Ni, work functions were 0.25 to 1.0 eV too low, and Fe's mean surface energy matched measurement; other magnets' are untested."}, "notes": ["The slab was started in the crystal's magnetic order, and no other was tried at the face.", "The surface stress is rough: in our test on one face of a metal, it went from 0.8 to 1.9 N/m with the mesh and the thickness.", "The moments are sizes, for each element's outermost atoms, however deep those lie. Each is within a sphere whose radius is about 0.4 of its atom's shortest bond, so a change in that bond at the face changes the value by that alone.", "The cut breaks 14.7 La–Pb (3.49 to 3.68 Å) and 9.8 La–La (3.48 to 4.04 Å) bonds per nm², for the two new faces together.", "The slab's two sides differ, so its energy and stress are their means, and any pair of numbers is in the order of the terminations.", "The slab is bare and stoichiometric. A learned potential (PET-OMat) chose its cut and starting positions, from which r²SCAN relaxed it, with its middle held. A reconstruction may have been missed, and no other thickness was tried.", "The values leave out spin–orbit coupling.", "The remaining notes are on the crystal's structure and ground state.", "r²SCAN can give a metal moments that are too large, or that the real one lacks, and can choose the wrong order."], "structure": {"cell": {"a": 9.717, "c": 6.962}, "sites": [["La", "4d", "1/3", "2/3", 0], ["La", "6g", 0.2611, 0, 0.25], ["Pb", "6g", 0.6175, 0, 0.25]], "relaxed_in": "r²SCAN", "starting_structure": "a calculated one from the Materials Project", "slab": {"atoms": 32, "thickness_A": 13.9, "surface_cell": {"a": 9.72, "b": 9.72, "gamma": 120.0}}}, "values": {"mean_surface_energy_J_per_m2": 0.74, "work_function_eV": [2.33, 3.38], "mean_tensile_surface_stress_averaged_over_directions_N_per_m": 0.4, "outer_atoms_move_out_from_slab_middle_A": [{"La": -0.17}, {"La": -0.13, "Pb": -0.13}], "moment_within_spheres_of_topmost_atoms_μB": [{"La": 0.44}, {"La": 0.07}], "their_moment_within_spheres_in_the_crystal_μB": [{"La": 0.36}, {"La": 0.21}]}, "ground_state": {"method": "r²SCAN", "program": "dft", "energy_above_hull_meV_per_atom": 0, "magnetic_order": "ferromagnetic"}, "notes_on_the_results": {"notes": ["Another cut of this face gives 0.73 J/m²."]}, "run_times": {"this_property": ["The learned potential PET-OMat, first guess at the structure, which DFT may not use (16 atoms): 17 s on 4 vCPUs (AMD EPYC).", "The learned potential PET-OMat, screening and relaxations of candidate slabs, 3 runs (at most 96 atoms): from 68 s (1 face) to 4.2 min (12 faces) on 16 vCPUs (AMD EPYC), summing to 6.7 min.", "r²SCAN relaxation in a fixed cell, 5 runs (32 atoms, spin-polarised, cell with vacuum): from 2.6 min to 6.2 min (both of those: 16 k-points, 5 steps) on 16 vCPUs (Intel Xeon), summing to 21 min.", "r²SCAN single point, 8 runs (spin-polarised): from 50 s (16 atoms, 360 k-points) to 5.3 min (32 atoms, 48 k-points, cell with vacuum) on 16 vCPUs, summing to 25 min.", "Together these used 14 vCPU-hours.", "These runs were for 5 cuts of its faces together."]}}